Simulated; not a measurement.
{"formula": "CsCdInTe3", "space_group": "C2/c", "property": "the band gap in LAK, TASK, mTASK or HLE17, semilocal stand-ins for a hybrid", "method": {"name": "a meta-GGA made for gaps, starting from the crystal as relaxed in r²SCAN+rVV10", "program": "VASP 6.6.1", "settings": {"functional": "mTASK"}, "run_in": "mTASK", "in_general": "Each meta-GGA is self-consistent on the ground state's structure and magnetic order, without spin–orbit coupling. Against measured gaps, our mean signed errors for s–p semiconductors and for insulators over 4.5 eV were: TASK +0.1 and −0.5 eV, mTASK +0.4 and +0.5, LAK −0.2 and −2.4, HLE17 −0.3 and −1.7, and r²SCAN −0.6 and −2.5. All were low for oxides with empty d shells, and TASK averaged −0.7 in oxides and fluorides. VASP gives the levels, and our own scripts find the band edges. Any check in GPAW calls Libxc through a wrapper of our own for LAK and HLE17, and makes some of its PAW files afresh."}, "values": {"band_gap_in_mTASK_in_eV": 2.71, "excess_of_the_least_direct_gap_over_the_band_gap_in_mTASK_in_eV": 0}, "structure": {"cell": {"a": 12.591, "b": 12.591, "c": 24.51, "beta": 97.37}, "sites": [["Cs", "8f", 0.0814, 0.312, 0.0769], ["Cs", "8f", 0.1679, 0.0628, 0.4232], ["Cd", "4e", 0, 0.4394, 0.25], ["Cd", "4e", 0, 0.9353, 0.25], ["Cd", "8f", 0.2479, 0.3126, 0.75], ["In", "8f", 0.0321, 0.3127, 0.8785], ["In", "8f", 0.2181, 0.0626, 0.6218], ["Te", "8f", 0.0753, 0.1877, 0.5509], ["Te", "8f", 0.097, 0.0727, 0.1792], ["Te", "8f", 0.1179, 0.4482, 0.6791], ["Te", "8f", 0.1324, 0.3021, 0.3208], ["Te", "8f", 0.1532, 0.1771, 0.8209], ["Te", "8f", 0.1746, 0.4376, 0.9492]], "relaxed_in": "r²SCAN+rVV10", "starting_structure": "a measured one from the Crystallography Open Database"}, "notes_on_the_results": {"notes": ["Band gap in mTASK, by VASP, on the structure that r²SCAN+rVV10 gave: 2.71 eV, direct, at Γ.", "Band gap in r²SCAN+rVV10 itself, by our DFT code in the ground state: 1.73 eV, direct, at Γ."]}, "run_times": {"this_calculation": ["VASP, mTASK ground state and band-edge search (48 atoms, 9 k-points): 2.8 h on 60 vCPUs (AMD EPYC)."]}}